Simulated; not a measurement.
{"formula": "CrNb2Te4", "space_group": "C2/m", "property": "Bader charges", "method": {"name": "r²SCAN, with Bader's analysis of the density", "program": "our DFT code", "known_error": "In our tests on over 100 crystals, our DFT code's and VASP's mean charges of an element differed by 0.01 e in the median, and by about 0.3 e at most, in perchlorates, where our DFT code's match a calculation with all the electrons."}, "notes": ["Sites are numbered by element in the order of the structure's list, and are given only where an element's atoms differ by 0.05 e or more.", "A Bader charge is not an oxidation state: in a salt it's usually smaller, and in an alloy it also counts how the atoms share the space.", "Our own script averages the atoms' charges, and gives any maximum of the density on a bond between two like atoms of a non-metal or metalloid to those atoms.", "Electrons between the atoms, as in an electride, count as an atom's unless the density has a maximum there.", "The values leave out spin–orbit coupling.", "The remaining notes are on the crystal's structure and ground state.", "r²SCAN can give a metal moments that are too large, or that the real one lacks, and can choose the wrong order."], "values": {"mean_charges_e": {"Cr": 0.94, "Nb": 1.05, "Te": -0.76}, "charges_of_unlike_sites_e": {"Te1": -0.72, "Te2": -0.8}, "mean_basin_volumes_Å3": {"Cr": 13.1, "Nb": 16.2, "Te": 31.4}}, "structure": {"cell": {"a": 14.862, "b": 3.741, "c": 6.822, "beta": 115.45}, "sites": [["Cr", "2a", 0, 0, 0], ["Nb", "4i", 0.2558, 0, 0.3279], ["Te", "4i", 0.1007, 0, 0.4479], ["Te", "4i", 0.36, 0, 0.0205]], "relaxed_in": "r²SCAN", "starting_structure": "a calculated one from the Alexandria database"}, "ground_state": {"method": "r²SCAN", "program": "our DFT code", "energy_above_hull_meV_per_atom": 15, "magnetic_order": "antiferromagnetic"}, "run_times": {"this_property": ["Our DFT code, r²SCAN single point with Bader charges (14 atoms, 320 k-points, spin-polarised): 48 s on 16 vCPUs (AMD EPYC)."]}}